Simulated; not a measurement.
{"formula": "Sc2GeTe4", "space_group": "C2/m", "property": "point defect", "of": {"defect": "interstitial H"}, "method": {"name": "HSE06 supercell at one k-point, with the atoms held where r²SCAN+rVV10 left them after a search in PBEsol, and corrected for its size", "program": "VASP 6.6.1, with our DFT code for the band gap and the permittivities, and pydefect 0.10.1 for the correction", "known_error": "Hydrogen's levels were 0.09 eV from measured ones on average in eight semiconductors."}, "notes": ["Charges from +1 to −1 were calculated, in a supercell of 56 atoms whose images lie 11.0 Å apart. There, at one mean-value k-point, away from Γ, VASP relaxed twelve defect structures with PBEsol, and then, with r²SCAN+rVV10, the best at each charge that the defect held. A relaxation stops, often at its first step in the second functional, once it is predicted to gain under 4 meV more in the first or 8 meV in the second, and that gain is counted. One that runs out of steps may have up to 50 meV left. The size correction (after Kumagai and Oba) uses a static permittivity of 24 to 72 by axis.", "Only its likeliest places were calculated, so a lower one may have been missed. Only the nearest neighbours are listed, so longer bonds may be left out.", "The remaining notes are on the crystal's structure and ground state.", "With spin–orbit coupling a gap in r²SCAN+rVV10 is usually too narrow, so it needn't be nearer the real one than the gap without."], "caution": "The crystal's structure or ground state is in some doubt; see the notes after the results.", "values": {"host_band_gap_eV": 0.8, "stable_charges": [1, -1], "transition_levels": [{"charges": "+1/-1", "above_valence_band_eV": 0.32, "below_conduction_band_eV": 0.48}]}, "structure": {"cell": {"a": 15.418, "b": 4.139, "c": 7.21, "beta": 116.27}, "sites": [["Sc", "4i", 0.2596, 0, 0.2782], ["Ge", "2a", 0, 0, 0], ["Te", "4i", 0.1211, 0, 0.4554], ["Te", "4i", 0.3653, 0, 0.0242]], "relaxed_in": "r²SCAN+rVV10", "starting_structure": "a calculated one from the Alexandria database"}, "ground_state": {"method": "r²SCAN+rVV10", "program": "our DFT code", "energy_above_hull_meV_per_atom": 52, "magnetic_order": "none"}, "notes_on_the_results": {"notes": ["VASP then ran HSE06 on two of the defect's structures and on the perfect cell, with the atoms held. Those are the states that were stable in r²SCAN or might become so, and the hybrid hasn't tested any other charge. The valence-band top is the perfect cell's highest level, moved by r²SCAN's step from its k-point to the true top, and the gap of 0.8 eV is HSE06's by our DFT code. These values leave out spin–orbit coupling, which narrows the ground state's gap by 0.12 eV.", "As the Fermi level rises through the gap, the defect's charge goes from +1 to −1. (+1/−1) lies 0.32 eV above the valence-band top and 0.48 eV below the conduction-band bottom. It takes more than one electron at once (negative U), and there the charge 0 lies 0.32 eV higher by a hydrogen-like estimate.", "Counting from the valence-band top, the study from r²SCAN+rVV10's energies, in the same gap, has (+1/−1) at 0.24 eV.", "At a charge of +1, it has 1 Te at 1.78 Å. At a charge of −1, it has 3 Sc at 2.02 to 2.10 Å.", "The remaining notes are on the crystal's structure and ground state.", "In r²SCAN+rVV10, a gap as narrow as this crystal's is often half the real one, or less."]}, "run_times": {"this_property": ["Our DFT code, r²SCAN single point, 2 runs (7 atoms): 8 s (48 k-points) and 14 s (200 k-points) on 4 vCPUs.", "Our DFT code, r²SCAN single point with band energies, 3 runs (7 atoms, 135 k-points): from 15 s (bands at 205 k-points) to 39 s (bands at 52 k-points) on 4 vCPUs, summing to 74 s.", "Our DFT code, HSE06 single point with band energies (7 atoms, 80 k-points, bands at 5 k-points): 1.9 min on 16 vCPUs (AMD EPYC).", "Our DFT code, r²SCAN single point with band energies (7 atoms, 108 k-points, bands at 4 k-points): 11 s on 4 vCPUs (AMD EPYC).", "Our DFT code, r²SCAN DFPT Γ-point phonons, permittivity and Born charges with their ground state (7 atoms, 135 k-points, 525-point k-mesh for the density and further k-points of its own for the field's response): 1.7 min on 16 vCPUs (Intel Xeon).", "pydefect, finite-size charge corrections, 14 runs: 2 to 3 s each on 4 vCPUs (AMD EPYC), summing to 29 s.", "Its runs, timed or not, include those on the perfect crystal, and the semilocal search for the defect's structures."]}}